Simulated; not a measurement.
{"formula": "LiSnN", "space_group": "C2/m", "property": "electric field gradients and quadrupole couplings", "method": {"name": "r²SCAN+rVV10", "program": "dft", "known_error": "In our tests on 74 crystals, 83 quadrupole couplings of various elements lay typically 10% from the measured ones, and within 25% four times in five, though small ones can be far off."}, "notes": ["The gradients are for atoms at rest. Vzz is the tensor's principal value of largest size. A coupling is the size of eQVzz/h, for the isotope's tabulated quadrupole moment Q (Stone, IAEA, INDC(NDS)-0833, 2021).", "Spin–orbit coupling is left out, which can move the gradients at and beside Sn. In our tests it moved some heavy elements' by next to nothing, and Bi's in Bi₂Se₃ by over half."], "caution": "Some of these results are doubtful; see the notes after them.", "structure": {"cell": {"a": 10.877, "b": 3.217, "c": 5.551, "beta": 115.27}, "sites": [["Li", "4i", 0.1659, 0, 0.3497], ["Sn", "4i", 0.3854, 0, 0.1875], ["N", "4i", 0.235, 0, 0.757]], "relaxed_in": "r²SCAN+rVV10", "starting_structure": "a calculated one from the Alexandria database"}, "values": {"sites": {"Li": {"Vzz_1e21_V_per_m2": 0.15, "asymmetry": 0.35, "isotope": "7Li", "quadrupole_coupling_size_MHz": 0.147, "highest_NQR_line_MHz": 0.075}, "Sn": {"Vzz_1e21_V_per_m2": -23.4, "asymmetry": 0.38}, "N": {"Vzz_1e21_V_per_m2": -2.59, "asymmetry": 0.61, "Vzz_axis": "along c", "isotope": "14N", "quadrupole_coupling_size_MHz": 1.28, "highest_NQR_line_MHz": 1.15}}}, "ground_state": {"method": "r²SCAN+rVV10", "program": "dft", "energy_above_hull_meV_per_atom": 49, "magnetic_order": "none"}, "notes_on_the_results": {"notes": ["By Löwdin's projections, N's p orbital along the axis of Vzz holds 1.59 electrons, and the two across it 1.44 each on average. These counts move charge from anions to cations, so they compare only between sites with like neighbours, and to about 0.03 electron. In our tests an imbalance of under 0.2 electron followed the gradient poorly.", "At Li and Sn, a coarser mesh of k-points may change the gradient by up to a quarter, or by 0.04 × 10²¹ V/m² where it is small.", "The remaining notes are on the crystal's structure and ground state.", "The ground state's bands, in r²SCAN+rVV10, touch or overlap only slightly, and that functional can close a real gap."]}, "run_times": {"this_property": ["r²SCAN+rVV10 single point with electric field gradients, 2 runs (6 atoms): 13 s (2,304 k-points) and 33 s (4,704 k-points) on 16 vCPUs (Intel Xeon).", "r²SCAN+rVV10 single point (6 atoms, 1,125 k-points): 10 s on 16 vCPUs (Intel Xeon).", "Together these used 15 vCPU-minutes."]}}